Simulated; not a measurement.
{"formula": "GaTeSe2", "space_group": "Pm", "property": "relaxed structure and formation energy", "method": {"name": "r²SCAN+rVV10", "program": "dft"}, "notes": ["A learned potential took the relaxation's first steps, and DFT finished it. No distortion of lower symmetry was looked for, except any that an order of spins or orbitals brings, so the crystal may be unstable against one.", "The values with spin–orbit coupling rest on a further run, with no atom moved. All the others leave it out.", "The hull is built from a list of measured and predicted phases of these elements, in the same method. Most of those were relaxed by a learned potential and then loosely by DFT, which in a few left the potential's cell as it was.", "A label such as Ga1 counts that element's sites, in the structure's order.", "The formation energy is relative to α-Ga, trigonal Te and trigonal Se.", "Our list of phases has no other structure of this formula, so none was compared.", "Without spin–orbit coupling, a narrow gap in r²SCAN+rVV10 of a compound of Sb, Te, Hg or Tl can be too wide as well as too narrow."], "structure": {"cell": {"a": 6.653, "b": 3.958, "c": 9.073, "beta": 103.33}, "sites": [["Ga", "1a", 0, 0, 0], ["Ga", "1a", 0.5023, 0, 0.7205], ["Te", "1b", 0.0999, 0.5, 0.3556], ["Te", "1b", 0.2773, 0.5, 0.0795], ["Se", "1a", 0.4026, 0, 0.4429], ["Se", "1a", 0.8583, 0, 0.7404], ["Se", "1a", 0.8192, 0, 0.2008], ["Se", "1b", 0.3194, 0.5, 0.7813]], "relaxed_in": "r²SCAN+rVV10", "before_relaxation": {"source": "a calculated one from the Alexandria database", "space_group": "Pm", "cell": {"a": 6.912, "b": 4.013, "c": 9.352, "beta": 103.9}, "sites": [["Ga", "1a", 0, 0, 0], ["Ga", "1a", 0.4897, 0, 0.7164], ["Te", "1b", 0.1286, 0.5, 0.348], ["Te", "1b", 0.2759, 0.5, 0.0662], ["Se", "1a", 0.4188, 0, 0.4416], ["Se", "1a", 0.8407, 0, 0.7473], ["Se", "1a", 0.8483, 0, 0.2086], ["Se", "1b", 0.3009, 0.5, 0.7685]]}}, "values": {"formation_energy_eV_per_atom": -0.349, "energy_above_hull_meV_per_atom": 97, "cohesive_energy_eV_per_atom": 3.08, "band_gap_eV": 0.82, "gap_is_direct": true, "least_direct_gap_eV": 0.82, "density_g_per_cm3": 5.08, "volume_Å3_per_atom": 29.06, "magnetic_order": "none", "formation_energy_with_spin_orbit_eV_per_atom": -0.344, "band_gap_with_spin_orbit_eV": 0.78, "least_direct_gap_with_spin_orbit_eV": 0.78, "dimensions_of_bonding": 3, "is_polar": true, "nearest_neighbours_Å": {"Ga–Se": 2.33, "Ga–Te": 2.69, "Te–Se": 2.78}, "neighbours": {"Ga1": "2 Se at 2.33 and 2.40 Å (128° apart) and 2 Te at 2.69 Å [GaSe₂Te₂ tetrahedron, angles 95 to 128°]", "Ga2": "4 Se (1 at 2.33 and 3 at 2.45 Å) [GaSe₄, with angles of 96, 102, 108 and 122°]", "Te1": "4 Se (2 at 2.80 and 2 at 2.86 Å) and 1 Te at 3.01 Å", "Te2": "2 Ga at 2.69 Å, 1 Se at 2.78 Å and 1 Te at 3.01 Å", "Se1 and Se3": "1 Ga at 2.40 to 2.45 Å and 2 Te at 2.80 to 2.86 Å", "Se2": "2 Ga at 2.33 Å (104° apart)", "Se4": "2 Ga at 2.45 Å (108° apart) and 1 Te at 2.78 Å"}, "shortest_distances_of_other_pairs_Å": {"Ga–Ga": 3.68}, "lowest_mixture_of_other_formulas": [{"formula": "Ga2TeSe4", "space_group": "I4/m", "share_of_atoms": 0.875, "formation_energy_eV_per_atom": -0.509, "structure_is_from": "OQMD"}, {"formula": "Te", "share_of_atoms": 0.125}], "energy_above_that_mixture_meV_per_atom": 97}, "notes_on_the_results": {"notes": ["Through its 2 Se, Ga1 shares corners with 1 Ga (Ga–Se–Ga 104°) and 2 Te. Through its 4 Se, Ga2 shares corners with 3 Ga (Ga–Se–Ga 104 to 108°) and 4 Te. Through its 4 Se, Te1 shares edges with 2 Te, and corners with 4 Ga. Through its 1 Se, Te2 shares corners with 2 Ga.", "No moments survive from a start with parallel spins.", "The band gap is direct, at the zone-boundary point k = (0, 0, 0.5). Here k is in the reciprocal axes of the conventional cell."], "on_the_method": {"known_error": "On compounds with a large volume per atom in our tests, it missed measured formation enthalpies by 0.06 eV per atom and volumes by 1.7% on average. Its competing phases and elements may have used any of our builds. Put on one zero, their energies agreed within 0.13 meV per atom in nine of ten, but about one magnetic run in fifty ended in another state."}}, "run_times": {"relaxation_and_ground_state": ["The learned potential PET-MAD, first guess at the structure, which DFT may not use (8 atoms): 16 s on 4 vCPUs (AMD EPYC).", "r²SCAN+rVV10 single point, 3 runs (8 atoms): from 13 s (60 k-points) to 24 s (160 k-points) on 4 vCPUs (AMD EPYC), summing to 57 s.", "r²SCAN+rVV10 relaxation (8 atoms, 80 k-points, 10 steps): 17 s on 16 vCPUs (AMD EPYC).", "r²SCAN+rVV10 single point with band energies (8 atoms, 96 k-points, bands at 181 k-points): 12 s on 16 vCPUs (AMD EPYC).", "r²SCAN+rVV10 single point with band energies (8 atoms, 96 k-points, bands at 18 k-points): 21 s on 4 vCPUs (AMD EPYC).", "r²SCAN+rVV10+SOC single point with band energies (8 atoms, 60 k-points, bands at 12 k-points): 19 s on 16 vCPUs (AMD EPYC).", "Together these used 19 vCPU-minutes."]}}